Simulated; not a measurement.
{"formula": "CsAgAc2F8", "space_group": "P2/m", "property": "refractive index and optical absorption", "method": {"name": "r²SCAN by independent particles, moved to HSE06's gap, without excitons, local fields, phonons or spin–orbit coupling", "program": "dft", "known_error": "In our tests on 54 crystals with direct gaps over 1.2 eV, it missed the refractive index measured below the gap by 3% on average, while Abbe numbers were about a quarter too high, and absorption near the edge was often only half the measured."}, "notes": ["The onsets rest on HSE06's gap, which is too narrow in such halides, and leave out excitons, which lower a real edge and so take back part of that error. In our tests on five, that gap lay from 1.5 eV under the measured edge of absorption to 0.3 above it.", "The remaining notes are on the crystal's structure and ground state.", "r²SCAN puts Cu's and Ag's filled d levels too high, so such a compound's gap is typically 1 to 2 eV too narrow, and can close."], "caution": "Some of these results are doubtful; see the notes after them.", "structure": {"cell": {"a": 6.599, "b": 4.286, "c": 8.366, "beta": 95.49}, "sites": [["Cs", "1a", 0, 0, 0], ["Ag", "1c", 0, 0, 0.5], ["Ac", "2n", 0.4728, 0.5, 0.7419], ["F", "2m", 0.2423, 0, 0.7132], ["F", "2m", 0.3435, 0, 0.246], ["F", "2n", 0.2813, 0.5, 0.4724], ["F", "2n", 0.2988, 0.5, 0.9935]], "relaxed_in": "r²SCAN", "starting_structure": "a calculated one from the Alexandria database"}, "values": {"refractive_index_at_long_wavelengths": 1.53, "electronic_permittivity": 2.35, "refractive_index_at_589_nm": 1.54, "birefringence_at_long_wavelengths": 0.008, "birefringence_at_589_nm": 0.008, "abbe_number": 81, "onset_of_direct_absorption_at_1_per_μm_eV": 6.26, "onset_above_band_gap_eV": 1.16, "onset_of_direct_absorption_at_10_per_μm_eV": 7.81, "direct_absorption_at_589_nm_per_μm": 0, "efficiency_of_an_ideal_solar_cell_0.5_μm_thick_by_direct_absorption_percent": 0.0}, "ground_state": {"method": "r²SCAN", "program": "dft", "energy_above_hull_meV_per_atom": 89, "magnetic_order": "none"}, "notes_on_the_results": {"notes": ["Every transition is moved up by 1.47 eV, which makes the least direct gap 5.20 eV, as in HSE06. The band gap in HSE06 is 5.10 eV, and without phonons nothing is absorbed between the two.", "The transition across r²SCAN's least direct gap, at Γ, is forbidden or nearly so: its Kane energy 2|p|²/m is under 0.01 eV. The first transition at that point whose mean Kane energy is 1 eV or more lies 2.53 eV higher.", "Direct absorption that is under 1 per μm, but can still matter in a thick piece, begins at the least direct gap of 5.20 eV.", "Some polarisation reaches 1 per μm at 5.76 eV, but from 6.86 to 7.04 eV none does, and only at 7.43 eV do they all. The first polarisation lies along b and the last at 36° from c, 90° apart. In between, the strongest absorption falls back to 0.69 per μm, at 6.92 eV.", "Up to 12 eV, the mean ε₂, smoothed by 0.1 eV, has a peak of 0.79 at 8.3 eV.", "Spin–orbit coupling, which is left out, narrows the least direct gap by 0.07 eV, and may move the onsets by as much.", "A weaker band lies below the main absorption, and the onset at 1 per μm may be either's."]}, "run_times": {"this_property": ["HSE06 single point with band energies (12 atoms, 30 k-points, bands at 6 k-points): 50 s on 16 vCPUs (Intel Xeon).", "r²SCAN single point with independent-particle optics, 2 runs (12 atoms, 80 k-points): 49 s (1 k-point for the optics, 49 empty bands) and 11 min (70 empty bands, k·p interpolation between the k-points) on 4 vCPUs (Intel Xeon).", "Together these used 59 vCPU-minutes."]}}